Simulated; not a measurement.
{"formula": "CaCo2BP", "space_group": "I4mm", "property": "optical response and colour of a metal", "method": {"name": "r²SCAN", "program": "dft", "known_error": "In our tests on 21 metals, its reflectance near 633 nm missed the measured one by 4 percentage points in the median, but by 19 to 28 in copper, TiN and AuAl₂, and in an earlier test by 38 in VN."}, "notes": ["The spectrum is that of independent particles, without local fields or spin–orbit coupling. The free electrons' damping isn't calculated, but taken as 0.1 eV. The transitions between bands are smeared by 0.1 eV, and their lifetimes, which would smooth peaks and dips, are left out.", "A reflectance is a flat surface's at normal incidence, and the colour is that of its mirror reflection in daylight. They and ε are means over polarisations. The film is free-standing and has that mean ε, and the sunlight is AM1.5G. The sphere is far smaller than the wavelength, and a value for a range is a mean over photon energy. The dip is the lowest clear local minimum from 390 to 750 nm, and its place is only rough.", "The lowest plasmon is taken as the first energy at which ε₁ rises through zero with an ε₂ under 2, or under 5 if that zero is sharp. The strongest peak of energy loss can lie far higher.", "The remaining notes are on the crystal's structure and ground state.", "r²SCAN puts the magnetic metals Cr, Fe and Co too low in energy beside many of their compounds, so one that has been made can seem unstable, most of all where that element is among its competing phases."], "structure": {"cell": {"a": 3.599, "c": 10.374}, "sites": [["Ca", "2a", 0, 0, 0], ["Co", "4b", 0, 0.5, 0.2378], ["B", "2a", 0, 0, 0.6567], ["P", "2a", 0, 0, 0.3537]], "relaxed_in": "r²SCAN", "starting_structure": "a calculated one from the Open Quantum Materials Database"}, "values": {"unscreened_plasma_energy_of_free_electrons_eV": 3.44, "least_unscreened_plasma_energy_over_polarisations_eV": 3.17, "polarisation_of_plasmon_and_onset": "along c", "lowest_plasmon_eV": 7.28, "interband_onset_eV": null, "reflectance_percent": {"450 nm": 38, "550 nm": 55, "633 nm": 51, "650 nm": 52}, "permittivity_at_633_nm": {"ε1": 0.73, "ε2": 19}, "dip_in_reflectance": {"wavelength_nm": 390, "reflectance_percent": 33}, "interband_ε2": {"0.5 eV": 19, "0.75 eV": 18, "1 eV": 17, "1.25 eV": 21, "1.5 eV": 21, "2 eV": 19, "3 eV": 8.4, "5 eV": 7.0}, "colour_CIELAB": {"L*": 77, "a*": -6, "b*": 15, "C*": 17}, "sunlight_absorbed_by_an_opaque_piece_percent": 50, "daylight_through_a_10_nm_film_percent": 28, "width_of_hyperbolic_range_eV": 0.0, "absorption_of_a_small_sphere_in_water_um2_per_um3": {"400 to 700 nm": 20, "700 to 1350 nm": 5.9}, "mean_interband_ε2_from_800_to_2500_nm": 19}, "ground_state": {"method": "r²SCAN", "program": "dft", "energy_above_hull_meV_per_atom": 64, "magnetic_order": "none"}, "notes_on_the_results": {"notes": ["The free electrons' plasma energy is 3.44 eV (3.2 across c and 3.9 along c). The plasmon is given for light polarised along c, where the crystal conducts best. That polarisation's ε₁ first rises through zero at 0.95 eV, but with an ε₂ of 12 that is too damped to count as a plasmon. The lowest zero that is sharp, or has little loss, is the plasmon at 7.28 eV. By axis, the lowest plasmons are: none under 8 eV (a zero at 0.51 eV is too damped) across c and 7.28 eV (a zero at 0.95 eV is too damped) along c.", "Up to 8 eV, the mean ε₂ of the transitions between bands has a local peak of 24 at 1.7 eV. For light polarised along c, the ε₂ of the transitions between bands is already over 1 at 0.3 eV, the lowest energy that is looked at, so no onset is given. A clear window, in which it stays under 1 just above the plasmon, is looked for only where the plasmon lies under 5 eV.", "At 633 nm, by axis, ε is 0.44 + 23i across c and 1.3 + 11i along c. Depending on the polarisation, it reflects 56% across c and 42% along c, a contrast of 14 points.", "Between 0.5 and 5 eV, a small sphere of it in water absorbs with its most prominent peak at 2.82 eV, where its cross-section for each volume is 26 μm² per μm³ and ε is −0.34 + 9.2i for the polarisation that absorbs most. By 5 eV that cross-section has risen further, to 56. The sphere's plasmon needs ε₁ near −3.5 and a small ε₂.", "From 3.34 eV to 5.49 eV, ε₁ is negative for one polarisation and positive for another, and that is the widest of several such stretches. But to count as hyperbolic it has to be larger in size than ε₂ in both, and no such range is 0.05 eV wide. Within that stretch it comes nearest at 4.28 eV, where ε is −1.6 + 7.2i across c and 6.3 + 7.4i along c."]}, "run_times": {"this_property": ["r²SCAN single point with independent-particle optics (5 atoms, 864 k-points, 64 bands, k·p interpolation between the k-points): 32 s on 4 vCPUs (Intel Xeon)."]}}